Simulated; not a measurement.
{"formula": "Fe3RhIr2", "space_group": "Cmmm", "property": "orbital make-up of the electronic states", "method": {"name": "r²SCAN, with Löwdin's projections of the states", "program": "our DFT code", "known_error": "In our tests on 61 crystals, our DFT code and VASP agreed within 0.05 eV on a centre and 1 point on a share nine times in ten, but another choice of orbitals often changes a share by 10 to 60% of itself, and typically moves a centre by 0.1 eV, or by 0.3 for an early metal's d and 0.7 for a metal's p."}, "notes": ["Our DFT code projects the states on free atoms' orbitals, made orthogonal by Löwdin's method, and our own script averages over energy, so counts and shares are approximate.", "A shell's centre is the mean energy of the middle 80% of its filled states, over all its element's atoms, and its marks are the means around their 10% and 90% points. Its count includes its share of the bonds, so a formally empty shell has one too.", "Energies are from the Fermi level, and states are counted down to −12 eV. A shell may have gaps between its marks, so its centre is a mean and needn't be a level. Weight in a distant band can pull a mark far out, and the centre too.", "Densities of states are of both spins, and are converged to about 5%, except beside narrow peaks and in dips. Those at the Fermi level are averaged over about 0.1 eV, so beside a steep edge they take in its tail.", "The rest of the states lies in shells that aren't named, such as most elements' outer s, or in no orbital, as between the atoms. Most metals' empty p shells aren't projected on, so their neighbours' counts and shares take in part of that weight.", "These states are calculated without spin–orbit coupling, which would split Ir 5d.", "The remaining notes are on the crystal's structure and ground state.", "r²SCAN puts the magnetic metals Cr, Fe and Co too low in energy beside many of their compounds, so one that has been made can seem unstable, most of all where that element is among its competing phases.", "r²SCAN can give a metal moments that are too large, or that the real one lacks, and can choose the wrong order."], "caution": "The crystal's structure or ground state is in some doubt; see the notes after the results.", "structure": {"cell": {"a": 4.219, "b": 12.652, "c": 2.994}, "sites": [["Fe", "2a", 0, 0, 0], ["Fe", "4i", 0, 0.3335, 0], ["Rh", "2c", 0.5, 0, 0.5], ["Ir", "4j", 0, 0.1662, 0.5]], "relaxed_in": "r²SCAN", "starting_structure": "a calculated one from the Alexandria database"}, "values": {"filled_shells": {"Fe 3d": {"electrons_per_atom": 6.4, "centre_eV": -4.19, "lower_mark_eV": -6.1, "upper_mark_eV": -1.7}, "Rh 4d": {"electrons_per_atom": 8.4, "centre_eV": -3.3, "lower_mark_eV": -5.7, "upper_mark_eV": -1.3}, "Ir 5d": {"electrons_per_atom": 8.1, "centre_eV": -3.74, "lower_mark_eV": -6.2, "upper_mark_eV": -1.4}}, "states_at_the_fermi_level_per_eV_per_atom": 0.27, "mean_states_per_eV_per_atom_in_ranges_from_the_fermi_level": {"−1.5 to 0 eV": 0.61, "−0.3 to 0 eV": 0.13, "0 to 0.3 eV": 0.89, "0 to 1.5 eV": 1.47}, "shares_at_the_fermi_level_percent": {"Fe 3d": 38, "Rh 4d": 30, "Ir 5d": 26, "the rest": 5}, "states_at_the_fermi_level_per_eV_per_atom_of_its_element": {"Fe 3d": 0.21, "Rh 4d": 0.49, "Ir 5d": 0.21}}, "ground_state": {"method": "r²SCAN", "program": "our DFT code", "energy_above_hull_meV_per_atom": 4, "magnetic_order": "antiferromagnetic"}, "notes_on_the_results": {"notes": ["Within 1.5 eV of the Fermi level the density of states, per eV and atom and averaged over about 0.1 eV, is highest (2.55) at +1.20 eV. It stays above half of that from +0.58 to +1.38 eV. Within 1.5 eV of the Fermi level it is lowest (0.11) at −0.20 eV.", "The remaining notes are on the crystal's structure and ground state.", "The crystal's relaxation moved far from the starting structure."]}, "run_times": {"this_property": ["Our DFT code, r²SCAN single point with density of states (12 atoms, 9×9×9 k-mesh, 16×16×16 k-mesh for the density of states, spin-polarised): 3.5 min on 16 vCPUs (Intel Xeon)."]}}